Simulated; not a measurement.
{"formula": "Ag3RuBr6Cl2", "space_group": "C2/m", "property": "Mössbauer parameters", "of": {"nucleus": "99Ru"}, "method": {"name": "r²SCAN+rVV10", "program": "dft", "known_error": "In our tests its isomer shifts missed 11 measured ones by 0.06 mm/s on average, of a range of 1.9."}, "notes": ["The parameters are for atoms at rest. Velocities are for the γ ray of 89.4 keV. The coupling is eQVzz, for the excited level's tabulated quadrupole moment Q of +231 mb (Stone, IAEA, INDC(NDS)-0833, 2021).", "The hyperfine field rests on the calculated magnetic order, leaves out its orbital and dipolar parts, which can be as large, and isn't given as a value. In our tests on two oxides, with parallel spins, it was 0.9 and 2.9 times the measured one.", "The isomer shift is against Ru metal, from the density at the nucleus by a straight line that is fitted to the measured shifts of 11 sites. Four of those are complex ions, which we calculated in salts of our own choice. We haven't compared this nucleus's calculated couplings with measured ones.", "The gradients are those of the magnetic state, whose order, uneven filling of the orbitals or slight distortion can give a site a gradient or an asymmetry that the structure's symmetry forbids.", "The gradient at Ru depends on how its open d shell is filled, which spin–orbit coupling, left out here, can change. In our tests on four salts of Fe with nearly degenerate d orbitals, the splittings were mostly 1.6 to 3 times too large.", "The remaining notes are on the crystal's structure and ground state.", "Without a U, r²SCAN+rVV10 can turn an insulating oxide or halide with moments into a metal.", "r²SCAN+rVV10 can give a metal moments that are too large, or that the real one lacks, and can choose the wrong order."], "caution": "The crystal's structure or ground state is in some doubt; see the notes after the results.", "structure": {"cell": {"a": 14.06, "b": 7.364, "c": 6.093, "beta": 101.11}, "sites": [["Ag", "2a", 0, 0, 0], ["Ag", "4f", 0.25, 0.25, 0.5], ["Ru", "2d", 0, 0.5, 0.5], ["Br", "4i", 0.3774, 0, 0.7431], ["Br", "8j", 0.091, 0.2594, 0.739], ["Cl", "4i", 0.167, 0, 0.249]], "relaxed_in": "r²SCAN+rVV10", "starting_structure": "a calculated one from the Alexandria database"}, "values": {"sites": {"Ru": {"isomer_shift_mm_per_s": -0.5, "quadrupole_coupling_mm_per_s": -0.7, "Vzz_1e21_V_per_m2": -9.03, "asymmetry": 0.36, "Vzz_axis": "towards a neighbouring Br", "contact_hyperfine_field_T": null}}}, "ground_state": {"method": "r²SCAN+rVV10", "program": "dft", "energy_above_hull_meV_per_atom": 32, "magnetic_order": "antiferromagnetic"}, "notes_on_the_results": {"notes": ["At Ru the calculation gives a contact hyperfine field of size 25.7 T.", "By Löwdin's projections, Ru's d orbitals hold 6.79 electrons, and dxy + dx²−y² − (dxz + dyz)/2 − dz² is −0.29, with z along the axis of Vzz. These counts move charge from anions to cations, so they compare only between sites with like neighbours, and to about 0.03 electron. A positive imbalance makes Vzz more positive, but uneven p orbitals, which aren't counted, often outweigh it.", "The remaining notes are on the crystal's structure and ground state.", "The ground state leaves out spin–orbit coupling, which is strong on Ru, and can change or remove the moments, and with them the order and any gap."]}, "run_times": {"this_property": ["r²SCAN+rVV10 single point with electric field gradients, 2 runs (24 atoms, spin-polarised): 2.1 min (160 k-points) and 11 min (352 k-points) on 16 vCPUs (Intel Xeon).", "r²SCAN+rVV10 single point (24 atoms, 192 k-points, spin-polarised): 4.2 min on 16 vCPUs (Intel Xeon).", "Together these used 4.5 vCPU-hours."]}}